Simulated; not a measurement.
{"formula": "Cr2O5", "space_group": "Cmcm", "property": "one free layer's structure and bands, and the energy to peel it off the crystal", "method": {"name": "r²SCAN+U+rVV10 (U = 1 eV on Cr), with HSE06 for the gap that is marked so", "program": "dft", "known_error": "Layers with moments or a Hubbard U are all but untested against measurement, and in our tests of r²SCAN+rVV10 on others its exfoliation energies lay within the wide scatter of measurements for three crystals and 35% under the one measurement for a fourth, the gaps of 11 monolayers were on average a fifth narrower than tunnelling spectra give on a substrate (which itself narrows them), and the ionisation energies of three dichalcogenides were within 0.15 eV of the usual values on a substrate, so that with the narrow gaps their affinities came out 0.4 to 0.6 eV too large, while wide-gap BN's ionisation energy was 1.5 eV too small. Those tests were all without HSE06."}, "notes": ["X lies along the layer's a, and Y along its b.", "Here k is in the reciprocal vectors of the layer's cell.", "The layer's gap and levels depend on the Hubbard U, and on the program: in our tests on three such layers, two programs' gaps differed by 0.03 to 0.5 eV.", "The layer's values leave out spin–orbit coupling.", "The free layer keeps the order of spins that it has within the crystal, and no other was tried.", "The shortest contact between the crystal's layers is O–O.", "The layer was relaxed with about 14 Å of vacuum between its images, keeping its symmetry, and wasn't tested for distortions or unstable vibrations. Its cell is converged to about 0.3% by its stress, with any steps made between relaxations in fixed cells.", "The space group and the ground state are the bulk crystal's, as are the sizes of the errors in the later notes, though their warnings about the method hold for the layer too.", "The remaining notes are on the crystal's structure and ground state.", "In our tests on oxides, the gap in r²SCAN with a U missed measured ones by 0.5 eV on average, and was about as often too wide as too narrow.", "r²SCAN+U+rVV10 can choose the wrong magnetic order, or give one to a crystal that really has none."], "caution": "Some of these results are doubtful; see the notes after them.", "values": {"exfoliation_energy_meV_per_Å2": 7.8, "exfoliation_energy_meV_per_atom": 22, "exfoliation_energy_without_relaxing_the_layer_meV_per_Å2": 11.8, "exfoliation_energy_from_a_better_stacking_meV_per_Å2": 15.1, "layer_band_gap_eV": 1.7, "layer_gap_is_direct": false, "layer_least_direct_gap_eV": 1.84, "layer_valence_top_at": "Y", "layer_conduction_bottom_at": "a point near k = (0.3, 0.47)", "layer_band_gap_hse06_eV": 3.16, "layer_ionisation_energy_eV": 7.5, "layer_electron_affinity_eV": 5.8, "layer_magnetic_order": "antiferromagnetic", "layer_thickness_between_outermost_nuclei_Å": 4.47, "layer_strain_when_freed_percent": {"least": -3.2, "greatest": 1.5}, "layer_spacing_in_the_crystal_Å": 5.0, "shortest_contact_between_layers_Å": 2.68}, "structure": {"free_layer": {"layer_group_in_its_standard_setting": "pmmn", "cell": {"a": 3.634, "b": 10.47, "gamma": 90.0}, "columns": ["element", "x", "y", "height_Å", "moment_within_its_sphere_μB"], "atoms": [["Cr", 0.75, 0.0893, -0.703, -0.75], ["Cr", 0.75, 0.4107, -0.703, 0.75], ["Cr", 0.25, 0.5893, 0.703, 0.75], ["Cr", 0.25, 0.9107, 0.703, -0.75], ["O", 0.75, 0.0742, -2.236, 0.14], ["O", 0.75, 0.4258, -2.236, -0.14], ["O", 0.75, 0.25, -0.203, 0.0], ["O", 0.25, 0.0676, -0.199, 0.01], ["O", 0.25, 0.4324, -0.199, -0.01], ["O", 0.75, 0.5676, 0.199, -0.01], ["O", 0.75, 0.9324, 0.199, 0.01], ["O", 0.25, 0.75, 0.203, 0.0], ["O", 0.25, 0.5742, 2.236, -0.14], ["O", 0.25, 0.9258, 2.236, 0.14]], "relaxed_in": "r²SCAN+U+rVV10 (U = 1 eV on Cr)"}, "bulk_crystal": {"cell": {"a": 3.578, "b": 9.992, "c": 10.812}, "sites": [["Cr", "8f", 0, 0.2014, 0.1006], ["O", "4c", 0, 0.2732, 0.25], ["O", "8f", 0, 0.048, 0.1157], ["O", "8f", 0, 0.2506, 0.5692]], "relaxed_in": "r²SCAN+U+rVV10 (U = 1 eV on Cr)", "starting_structure": "a calculated one from the Alexandria database"}}, "ground_state": {"method": "r²SCAN+U+rVV10", "program": "dft", "energy_above_hull_meV_per_atom": 142, "magnetic_order": "antiferromagnetic"}, "notes_on_the_results": {"notes": ["By an estimate from runs of rigid layers, the crystal would gain 7.3 meV/Å² by sliding its layers to another stacking.", "Where the edges lie is less sure than the gap, since other valleys may come close.", "In HSE06, by the DFT code, at the same positions and without spin–orbit coupling, the layer's gap is 3.16 eV. The crystal's gap in HSE06 is 3.05 eV.", "Its electrons with a Hubbard U keep the orbitals that they fill in the crystal.", "The remaining notes are on the crystal's structure and ground state.", "The crystal's relaxation moved far from the starting structure.", "Another structure of this formula, one from the Materials Project in space group Pmmn, lies 30 meV per atom below the crystal."]}, "run_times": {"this_property": ["r²SCAN+U+rVV10 single point, 51 runs (14 atoms, spin-polarised): from 11 s to 27 s (both of those: 126 k-points) on 16 vCPUs (AMD EPYC), summing to 14 min.", "r²SCAN+U+rVV10 relaxation in a fixed cell, 5 runs (14 atoms, 21 k-points, spin-polarised, cell with vacuum): from 23 s (5 steps) to 38 s (6 steps) on 16 vCPUs (AMD EPYC), summing to 2.4 min.", "r²SCAN+U+rVV10 single point with band energies, 3 runs (14 atoms, 21 k-points, spin-polarised, cell with vacuum): from 34 s (bands at 30 k-points) to 52 s (bands at 54 k-points) on 16 vCPUs (AMD EPYC), summing to 2.0 min.", "HSE06 single point with band energies (14 atoms, 10 k-points, bands at 3 k-points, spin-polarised, cell with vacuum): 30 s on 32 vCPUs (AMD EPYC).", "HSE06 single point with band energies (14 atoms, 54 k-points, bands at 5 k-points, spin-polarised): 33 s on 16 vCPUs (AMD EPYC).", "Together these used 5.3 vCPU-hours."]}}